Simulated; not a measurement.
{"title": "The binding of Ta–B pairs in Cu", "host": {"structure": "face-centred cubic", "space_group": "Fm-3m (225)", "sites_in_the_supercell": 108, "its_shortest_side_Å": 10.7}, "method": "Plane-wave PAW DFT in VASP 6.6.1, at 0 K and with no zero-point energy, in one periodic supercell of the ideal crystal. The learned potential PET-MAD proposed starts, and r²SCAN relaxed them. PBEsol and RPBE are single points on those structures, scaled to each one's own volume, and might themselves prefer others. All three share r²SCAN's corrections for a denser k-mesh and for elastic images. Relaxations were at a fixed lattice, at 420 eV on a 2×2×2 shifted mesh. The pairs' began shaken, and any symmetry that they nearly ended with was then made exact. The guests' values are from final single points at 500 eV, on a 4×4×4 shifted mesh, with Gaussian smearing of 0.2 eV extrapolated to none. The denser mesh is 6×6×6 shifted, with r²SCAN's density held, so VASP warns of its stress and forces, which aren't used. The potential relaxed 33 placings of the pair, and r²SCAN 3 of those: the nearest few, and the potential's lowest. So a lower form, or a bound one further apart, can have been missed. Sites are compared without the correction for images, with a replaced atom going to the bulk. Alone, Ta was relaxed with spin. No lone moment over 0.15 μB lasted, and the pairs ran without spin. A run with spin began with a few cycles of PBEsol+U, which aren't meant to converge, so that its moments started full. No value has a U.", "definitions": "A binding energy is the total energy of the two lone guests' cells, less that of the pair's cell and the perfect one, so it's positive where they attract. It's corrected for each cell's elastic energy with its periodic images, by point dipoles in an anisotropic continuum, from r²SCAN's stresses and stiffness in all three methods. Each guest is on the site that r²SCAN found lowest for it alone, of those listed as tried, and may shift in a pair. Only the lowest place of each sort is given, and another, such as a second kind of void, can lie within 0.03 eV. The host lacks only the atoms that the guests replace. No further vacancy, antisite or third guest takes part, and nothing precipitates, though any of those may lie far lower. Spins are collinear, with no spin–orbit coupling. A relaxation volume is that by which the free crystal would swell, and a moment is that in the atom's own sphere. A guest's neighbours are the host's atoms up to 0.35 Å beyond its nearest. A lone guest's offset of under 0.1 Å from its site may only be left from a shaken start.", "lab_check": "Pairs of a substitutional and an interstitial guest missed our mark against measurements. For O with Ti, V and Ta in Nb, r²SCAN binds too weakly by 0.19, 0.14 and 0.24 eV (27, 25 and 80%), so its mean error is 37% of their mean binding, where the mark was 30%. The signs and the order are right. Those measurements (Lauf and Altstetter, Acta Metall. 27, 1979) rest on a model of trapping in alloys of a few per cent. No other host, and no interstitial but O, was checked.", "known_errors": "The cell's size is probably the largest error. Going from 108 to 256 atoms moved r²SCAN's binding energy of the closest pair by 0.004 eV (2%) for Al–Al in Cu and 0.005 (10%) for Cu–Cu in Al, but by 0.08 (48%) for Ti–O in Al, whose greatest fell by 0.06 (60%). So one of under about 0.1 eV may be the cell's, even where the methods agree. Relaxing at the coarser settings can leave 0.02 eV, which is 20% of a weak binding of 0.1 eV. In five cases, denser meshes moved r²SCAN's by up to 0.024 eV (at most 14% of a case's largest), and the other two methods', with the shared correction, by up to 0.04 (at most 42%). In two, a higher cutoff with harder datasets moved them by up to 0.008 eV (5%). Those tests moved a lone guest's relaxation volume by up to 1.3 Å³ (20%). A harder search with the same potential, from another seed, found no lower pair in 6 of 6 cases. All these tests were in Al or Cu, but for one of the self-consistent mesh in Mo. Halving the smearing moves a binding energy by 0.005 eV on average (5% of a weak one), and by up to 0.025. No second code has repeated these values.", "host's_volume_per_atom_Å³": {"r²SCAN": 11.39, "PBEsol": 11.31, "RPBE": 12.41}, "lone_guests_in_r²SCAN": {"Ta": {"site": "in place of Cu", "neighbours_Å": "12 Cu at 2.59", "off_its_site_Å": 0.0, "Bader_charge": 1.16, "moment_μB": 0.0, "relaxation_volume_Å³": 7.9, "principal_elastic_dipoles_eV": [8.1, 8.1, 8.1]}, "B": {"site": "between the sites", "other_sites_tried_eV_above_it": {"in place of Cu": 0.07}, "neighbours_Å": "6 Cu at 1.94", "Bader_charge": -0.25, "relaxation_volume_Å³": 10.2, "principal_elastic_dipoles_eV": [10.4, 10.4, 10.4]}}, "pairs": [{"distance_Å": 2.16, "binding_energy_eV": {"r²SCAN": 0.219, "PBEsol": 0.169, "RPBE": 0.313}, "of_which_the_corrections_eV": {"for_images": 0.042, "to_the_densest_mesh": 0.009}, "r²SCAN": {"shared_neighbours": 4, "host's_largest_move_Å": 0.35, "Ta": {"neighbours_Å": "4 Cu at 2.56, 4 Cu at 2.61, 4 Cu at 2.74", "off_its_site_Å": 0.13, "Bader_charge": 1.22}, "B": {"neighbours_Å": "1 Cu at 1.89, 4 Cu at 1.97", "Bader_charge": -0.47}}}, {"distance_Å": 2.44, "binding_energy_eV": {"r²SCAN": 0.445, "PBEsol": 0.411, "RPBE": 0.4}, "of_which_the_corrections_eV": {"for_images": 0.041, "to_the_densest_mesh": 0.01}, "r²SCAN": {"shared_neighbours": 3, "change_in_relaxation_volume_Å³": -0.4, "host's_largest_move_Å": 0.4, "Ta": {"neighbours_Å": "3 Cu at 2.62, 6 Cu at 2.63, 3 Cu at 2.69", "off_its_site_Å": 0.21, "Bader_charge": 1.28}, "B": {"neighbours_Å": "3 Cu at 1.94, 3 Cu at 2.08", "Bader_charge": -0.4}}}, {"distance_Å": 4.14, "binding_energy_eV": {"r²SCAN": -0.015, "PBEsol": -0.025, "RPBE": 0.008}, "of_which_the_corrections_eV": {"for_images": 0.033, "to_the_densest_mesh": 0.008}, "r²SCAN": {"shared_neighbours": 1, "change_in_relaxation_volume_Å³": 0.3, "host's_largest_move_Å": 0.25, "Ta": {"neighbours_Å": "2 Cu at 2.57, 5 Cu at 2.59, 3 Cu at 2.60, 2 Cu at 2.61", "off_its_site_Å": 0.03, "Bader_charge": 1.16}, "B": {"neighbours_Å": "1 Cu at 1.91, 1 Cu at 1.93, 3 Cu at 1.95, 1 Cu at 1.97", "Bader_charge": -0.25}}}], "greatest_binding_energy_of_these_eV": {"r²SCAN": 0.445, "PBEsol": 0.411, "RPBE": 0.4}, "the_methods'_agreement": {"the_closest_form": "attracts in r²SCAN, PBEsol and RPBE", "each_method's_lowest_form": "attracts in r²SCAN, PBEsol and RPBE", "methods_that_prefer_another_form_than_r²SCAN's_by_over_0.02_eV": "none"}, "pairing_constant": {"about": "The number of pairs over the product of the lone guests' numbers, all three counted per host atom, in a dilute solution at equilibrium. It's summed over the listed forms that bind, each by its number of orientations, and has no vibrational or magnetic entropy, so it's good only to an order of magnitude at best. It's less sure where a lone guest rattles on its site, as F does in Cu, whose 24 orientations could as well count as one. The guests may not move fast enough to reach it.", "log10_at_100_°C": {"r²SCAN": 6.9, "PBEsol": 6.5, "RPBE": 6.3}, "log10_at_400_°C": {"r²SCAN": 4.2, "PBEsol": 4.0, "RPBE": 4.0}}, "atoms_near_r²SCAN's_lowest_pair_Å": "Ta 0.00 0.00 0.00; B 1.41 -1.41 1.41; Cu 1.83 0.44 1.83; Cu 1.83 -1.83 -0.44; Cu -0.44 -1.83 1.83; Cu 1.66 -3.46 1.66; Cu 1.66 -1.66 3.46; Cu 3.46 -1.66 1.66; Cu 1.71 1.99 -0.14; Cu -1.99 0.14 1.71; Cu -0.14 1.99 1.71; Cu 1.71 0.14 -1.99; Cu -1.99 -1.71 -0.14; Cu -0.14 -1.71 -1.99; Cu -1.90 1.90 -0.10; Cu -1.90 0.10 -1.90; Cu -0.10 1.90 -1.90; Cu -0.13 0.13 3.43; Cu 3.43 0.13 -0.13; Cu -0.13 -3.43 -0.13; Cu 3.51 0.16 3.51; Cu -0.16 -3.51 3.51; Cu 3.51 -3.51 -0.16", "doubts": ["Some of these results are doubtful; see the notes after them."], "notes_on_the_results": {"doubts": ["For the lone B, a position in place of Cu lies only 0.07 eV higher, so it may be the real one."]}, "run_times": ["a reference's energy against its size, by r²SCAN in VASP (1 atoms): 138 s on 32 vCPUs (AMD EPYC).", "a reference's energy against its size, by PBEsol in VASP (1 atoms): 50 s on 32 vCPUs (AMD EPYC).", "a reference's energy against its size, by RPBE in VASP (1 atoms): 55 s on 32 vCPUs (AMD EPYC).", "a relaxation by r²SCAN at the quick settings, in VASP, 9 runs (108 to 109 atoms): 539 to 4,683 s each on 32 vCPUs (AMD EPYC, Intel Xeon).", "the strained host, for its stiffness, by r²SCAN in VASP, 6 runs (1 atoms): 391 to 592 s each on 32 vCPUs (AMD EPYC).", "tests of the perfect cell for a distortion and a moment, by r²SCAN in VASP (108 atoms): 4,659 s on 32 vCPUs (AMD EPYC).", "a single point by r²SCAN at the final settings, and on a denser mesh with its density held, in VASP, 7 runs (108 to 109 atoms): 1,331 to 16,500 s each on 32 vCPUs (AMD EPYC, Intel Xeon).", "a search with the learned potential PET-MAD, 6 runs: 27 to 178 s each on 8 vCPUs (AMD EPYC, Intel Xeon).", "a single point by PBEsol at the final settings, in VASP, 6 runs (108 to 109 atoms): 366 to 1,502 s each on 32 vCPUs (AMD EPYC, Intel Xeon).", "a single point by RPBE at the final settings, in VASP, 6 runs (108 to 109 atoms): 449 to 2,426 s each on 32 vCPUs (AMD EPYC, Intel Xeon)."]}